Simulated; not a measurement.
{"formula": "Rb7Th2P6Se21", "space_group": "P-1", "property": "orbital make-up of the electronic states", "method": {"name": "r²SCAN+rVV10, with Löwdin's projections of the states", "program": "our DFT code", "known_error": "In our tests on 61 crystals, our DFT code and VASP agreed within 0.05 eV on a centre and 1 point on a share nine times in ten, but another choice of orbitals often changes a share by 10 to 60% of itself, and typically moves a centre by 0.1 eV, or by 0.3 for an early metal's d and 0.7 for a metal's p."}, "notes": ["Our DFT code projects the states on free atoms' orbitals, made orthogonal by Löwdin's method, and our own script averages over energy, so counts and shares are approximate.", "A shell's centre is the mean energy of the middle 80% of its filled states, over all its element's atoms, and its marks are the means around their 10% and 90% points. Its count includes its share of the bonds, so a formally empty shell has one too.", "Energies are from the valence-band top, and states are counted down to −12 eV, or −17 for Rb 4p, Th 6d, P 3p and Se 4p. A shell may have gaps between its marks, so its centre is a mean and needn't be a level. Weight in a distant band can pull a mark far out, and the centre too.", "The shares of the highest filled and the lowest empty state are means over any states that are degenerate with them. Those within 0.3 eV can differ, since a flatter band nearby can outweigh that state.", "In reality the 5f states of Th are much changed by spin–orbit coupling and by correlation, which are left out, so their figures are only a rough guide.", "The rest of the states lies in shells that aren't named, such as most elements' outer s, or in no orbital, as between the atoms. Most metals' empty p shells aren't projected on, so their neighbours' counts and shares take in part of that weight.", "The d shell of Th is wide enough to take in part of the neighbours' states, so its weight in the filled states can be too high.", "The f shell of Th is empty in the free atom, so its count is mixed in from other states, and its weight in the filled states depends much on the projection.", "r²SCAN puts the empty f levels of Th too low, so their share of the lowest empty states can be too high.", "These states are calculated without spin–orbit coupling, which would split Rb 4p, Se 4p, Th 5f and Th 6d.", "The remaining notes are on the crystal's structure and ground state.", "The gap in r²SCAN+rVV10 is typically 20 to 30% too narrow, by our tests."], "values": {"filled_shells": {"Rb 4p": {"electrons_per_atom": 6.0, "centre_eV": -10.46, "lower_mark_eV": -10.8, "upper_mark_eV": -10.0}, "Th 6d": {"electrons_per_atom": 2.3, "centre_eV": null, "lower_mark_eV": null, "upper_mark_eV": -1.2}, "Th 5f": {"electrons_per_atom": 0.6, "centre_eV": -1.42, "lower_mark_eV": -3.5, "upper_mark_eV": -0.4}, "P 3p": {"electrons_per_atom": 3.0, "centre_eV": null, "lower_mark_eV": null, "upper_mark_eV": -3.3}, "Se 4p": {"electrons_per_atom": 4.6, "centre_eV": -2.07, "lower_mark_eV": -5.4, "upper_mark_eV": -0.5}}, "shares_within_0.3_eV_of_the_valence_band_top_percent": {"Se 4p": 95, "Th 5f": 1, "Th 6d": 1, "P 3p": 1, "the rest": 3}, "shares_within_0.3_eV_of_the_conduction_band_bottom_percent": {"Se 4p": 39, "Th 5f": 16, "Th 6d": 11, "P 3p": 4, "the rest": 29}, "shares_of_the_highest_filled_state_percent": {"Se 4p": 96, "Th 5f": 1, "Th 6d": 1, "the rest": 2}, "shares_of_the_lowest_empty_state_percent": {"Se 4p": 40, "Th 6d": 12, "Th 5f": 12, "P 3p": 4, "the rest": 31}}, "structure": {"cell": {"a": 11.493, "b": 12.237, "c": 16.205, "alpha": 86.9, "beta": 75.06, "gamma": 88.41}, "sites": [["Rb", "2i", 0.0172, 0.4944, 0.1771], ["Rb", "2i", 0.086, 0.6698, 0.4077], ["Rb", "2i", 0.1353, 0.8001, 0.9856], ["Rb", "2i", 0.2211, 0.8122, 0.6841], ["Rb", "2i", 0.2319, 0.9904, 0.2516], ["Rb", "2i", 0.4337, 0.3312, 0.1029], ["Rb", "2i", 0.4658, 0.491, 0.6524], ["Th", "2i", 0.3004, 0.139, 0.5076], ["Th", "2i", 0.3547, 0.1854, 0.8518], ["P", "2i", 0.0718, 0.2768, 0.3481], ["P", "2i", 0.0929, 0.1581, 0.7504], ["P", "2i", 0.2445, 0.3527, 0.3554], ["P", "2i", 0.2764, 0.4806, 0.9183], ["P", "2i", 0.4149, 0.9641, 0.9944], ["P", "2i", 0.4227, 0.8543, 0.4086], ["Se", "2i", 0.0692, 0.6012, 0.6119], ["Se", "2i", 0.066, 0.1395, 0.444], ["Se", "2i", 0.077, 0.7577, 0.206], ["Se", "2i", 0.0835, 0.0543, 0.6453], ["Se", "2i", 0.0963, 0.2296, 0.2178], ["Se", "2i", 0.1327, 0.0601, 0.8595], ["Se", "2i", 0.1532, 0.3372, 0.9353], ["Se", "2i", 0.2289, 0.3781, 0.4924], ["Se", "2i", 0.2507, 0.6062, 0.823], ["Se", "2i", 0.2386, 0.9099, 0.4667], ["Se", "2i", 0.2605, 0.2557, 0.6929], ["Se", "2i", 0.2748, 0.0908, 0.0334], ["Se", "2i", 0.278, 0.4956, 0.2721], ["Se", "2i", 0.2793, 0.554, 0.0351], ["Se", "2i", 0.3815, 0.2193, 0.3229], ["Se", "2i", 0.4017, 0.8151, 0.0741], ["Se", "2i", 0.4177, 0.7749, 0.2913], ["Se", "2i", 0.4415, 0.9431, 0.8569], ["Se", "2i", 0.454, 0.4007, 0.8647], ["Se", "2i", 0.4575, 0.0022, 0.6143], ["Se", "2i", 0.4806, 0.7328, 0.4967]], "relaxed_in": "r²SCAN+rVV10", "starting_structure": "a calculated one from the Materials Project"}, "ground_state": {"method": "r²SCAN+rVV10", "program": "our DFT code", "energy_above_hull_meV_per_atom": 0, "magnetic_order": "none"}, "notes_on_the_results": {"notes": ["Part of Th 6d lies far down, among the s bands, which pull its lower mark down to −11.8 eV, and can pull its centre too, which comes out at −3.44 eV, so neither is given as a value.", "Part of P 3p lies far down, among the s bands, which pull its lower mark down to −12.9 eV, and can pull its centre too, which comes out at −6.49 eV, so neither is given as a value.", "The highest energy at which Rb 4p holds most of the states is −9.88 eV, and the next band begins 0.15 eV above that."]}, "run_times": {"this_property": ["Our DFT code, r²SCAN+rVV10 single point with density of states (72 atoms, 3×3×3 k-mesh, 100-point k-mesh for the density of states): 26 min on 16 vCPUs (Intel Xeon)."]}}